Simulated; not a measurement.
{"formula": "AuAsTe2", "space_group": "P4/mmm", "property": "Bader charges", "method": {"name": "r²SCAN+rVV10, with Bader's analysis of the density", "program": "our DFT code", "known_error": "In our tests on over 100 crystals, our DFT code's and VASP's mean charges of an element differed by 0.01 e in the median, and by about 0.3 e at most, in perchlorates, where our DFT code's match a calculation with all the electrons."}, "notes": ["A Bader charge is not an oxidation state: in a salt it's usually smaller, and in an alloy it also counts how the atoms share the space.", "Our own script averages the atoms' charges, and gives any maximum of the density on a bond between two like atoms of a non-metal or metalloid to those atoms.", "Electrons between the atoms, as in an electride, count as an atom's unless the density has a maximum there.", "The values leave out spin–orbit coupling."], "values": {"mean_charges_e": {"Au": -0.24, "As": -0.07, "Te": 0.16}, "mean_basin_volumes_Å3": {"Au": 22.9, "As": 21.4, "Te": 26.2}}, "structure": {"cell": {"a": 4.098, "c": 5.759}, "sites": [["Au", "1a", 0, 0, 0], ["As", "1d", 0.5, 0.5, 0.5], ["Te", "1b", 0, 0, 0.5], ["Te", "1c", 0.5, 0.5, 0]], "relaxed_in": "r²SCAN+rVV10", "starting_structure": "a calculated one from the Alexandria database"}, "ground_state": {"method": "r²SCAN+rVV10", "program": "our DFT code", "energy_above_hull_meV_per_atom": 80, "magnetic_order": "none"}, "run_times": {"this_property": ["Our DFT code, r²SCAN+rVV10 single point with Bader charges (4 atoms, 2,048 k-points): 42 s on 4 vCPUs (Intel Xeon)."]}}